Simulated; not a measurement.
{"formula": "RbNa2Au3As2", "space_group": "R-3m", "property": "relaxed structure and formation energy", "method": {"name": "r²SCAN+rVV10", "program": "dft"}, "notes": ["A learned potential took the relaxation's first steps, and DFT finished it. No distortion of lower symmetry was looked for, except any that an order of spins or orbitals brings, so the crystal may be unstable against one.", "The values with spin–orbit coupling rest on a further run, with no atom moved. All the others leave it out.", "The hull is built from a list of measured and predicted phases of these elements, in the same method. Most of those were relaxed by a learned potential and then loosely by DFT, which in a few left the potential's cell as it was.", "In our tests the cohesive energies of 22 transition metals missed by 0.4 eV per atom on average, and a compound carries its elements' errors in proportion.", "The formation energy is relative to bcc Rb, bcc Na, fcc Au and grey As.", "Our list of phases has no other structure of this formula, so none was compared.", "Its two gaps alone don't show whether spin–orbit coupling has inverted the bands.", "With spin–orbit coupling a gap in r²SCAN+rVV10 is usually too narrow, unless the bands are inverted, so it needn't be nearer the real one than the gap without."], "caution": "Some of these results are doubtful; see the notes after them.", "values": {"formation_energy_eV_per_atom": -0.482, "energy_above_hull_meV_per_atom": 0, "cohesive_energy_eV_per_atom": 3.06, "band_gap_eV": 0.41, "gap_is_direct": false, "least_direct_gap_eV": 0.43, "density_g_per_cm3": 7.53, "volume_Å3_per_atom": 24.04, "magnetic_order": "none", "formation_energy_with_spin_orbit_eV_per_atom": -0.48, "band_gap_with_spin_orbit_eV": 0.14, "least_direct_gap_with_spin_orbit_eV": 0.14, "dimensions_of_bonding": 3, "is_polar": false, "nearest_neighbours_Å": {"Au–As": 2.52, "Na–As": 3.05, "Rb–As": 3.64}, "neighbours": {"Rb": "6 As at 3.64 Å", "Na": "4 As (1 at 3.05 and 3 at 3.37 Å), 1 Na at 3.27 Å and 6 Au at 3.34 Å", "Au": "2 As at 2.52 Å (180° apart) and 4 Au at 2.91 Å", "As": "3 Au at 2.52 Å, 4 Na (1 at 3.05 and 3 at 3.37 Å) and 3 Rb at 3.64 Å"}, "shortest_distances_of_other_pairs_Å": {"Rb–Au": 3.69, "Rb–Na": 3.74}, "lowest_mixture_of_other_formulas": [{"formula": "NaAu2As", "space_group": "P4/nmm", "share_of_atoms": 0.333, "formation_energy_eV_per_atom": -0.32, "structure_is_by_analogy": true}, {"formula": "Na2AuAs", "space_group": "Cmcm", "share_of_atoms": 0.333, "formation_energy_eV_per_atom": -0.556, "structure_is_from": "the Materials Project"}, {"formula": "Rb3Au3As2", "space_group": "R-3m", "share_of_atoms": 0.333, "formation_energy_eV_per_atom": -0.547, "structure_is_by_analogy": true}], "energy_above_that_mixture_meV_per_atom": -8}, "structure": {"cell": {"a": 5.815, "c": 19.708}, "sites": [["Rb", "3a", 0, 0, 0], ["Na", "6c", 0, 0, 0.417], ["Au", "9d", 0.5, 0, 0.5], ["As", "6c", 0, 0, 0.2623]], "relaxed_in": "r²SCAN+rVV10", "before_relaxation": {"source": "a calculated one, made by putting other elements into a structure from the Materials Project or the Crystallography Open Database and relaxing it with the learned potential PET-OMat", "space_group": "R-3m", "cell": {"a": 5.978, "c": 19.884}, "sites": [["Rb", "3a", 0, 0, 0], ["Na", "6c", 0, 0, 0.417], ["Au", "9d", 0.5, 0, 0.5], ["As", "6c", 0, 0, 0.2606]]}}, "notes_on_the_results": {"notes": ["With a gap as narrow as this crystal's, r²SCAN+rVV10 can put the wrong valley lowest, as it does in Ge.", "Through its 4 As, Na shares edges with 3 Na, and corners with 6 Na (Na–As–Na 119°). That count leaves out Rb and Au.", "No moments survive from a start with parallel spins.", "The band gap is indirect, from the zone-boundary point k = (0, 0, 1.5) to the zone-boundary point k = (0, 0.5, 1). The least direct gap lies at the zone-boundary point k = (0, 0, 1.5). Here k is in the reciprocal axes of the conventional cell.", "In r²SCAN+rVV10, a gap as narrow as this crystal's is often half the real one, or less."], "on_the_method": {"known_error": "On compounds with a large volume per atom in our tests, it missed measured formation enthalpies by 0.06 eV per atom and volumes by 1.7% on average. Its competing phases and elements may have used any of our builds. Put on one zero, their energies agreed within 0.13 meV per atom in nine of ten, but about one magnetic run in fifty ended in another state."}}, "run_times": {"relaxation_and_ground_state": ["r²SCAN+rVV10 single point, 3 runs (8 atoms): from 9 s (4×4×4 k-mesh, spin-polarised) to 11 s (108 k-points) on 4 vCPUs (AMD EPYC), summing to 29 s.", "r²SCAN+rVV10 relaxation (8 atoms, 108 k-points, 6 steps): 15 s on 4 vCPUs (AMD EPYC).", "r²SCAN+rVV10 single point with band energies (8 atoms, 162 k-points, bands at 90 k-points): 8 s on 16 vCPUs (AMD EPYC).", "r²SCAN+rVV10 single point with band energies (8 atoms, 162 k-points, bands at 45 k-points): 12 s on 4 vCPUs (AMD EPYC).", "r²SCAN+rVV10+SOC single point with band energies, 2 runs (8 atoms, 108 k-points): 8 s (bands at 8 k-points) and 14 s (with a search for the band edges over many further k-points) on 16 vCPUs (AMD EPYC).", "Together these used 12 vCPU-minutes."]}}